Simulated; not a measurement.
{"subject": "Segregation of Mg in place of Ti to the (011) twin boundary of TiSi2 (C54)", "series": ["Guests in place of Ti at the (011) twin boundary of TiSi2 (C54), in which the guest changes", "Mg in place of Ti at the grain boundaries of TiSi2 (C54), in which the boundary changes"], "method": "Plane-wave PAW r²SCAN, at a cutoff of 360 eV, with no spin–orbit coupling, zero-point energy or entropy. The periodic cell has 192 sites and one guest for every 1.13 nm² of the boundary, 11.2 Å from its images. Its size is fixed, and its second boundary, whose atoms are held, is 12.0 Å away. The learned potential PET-MAD proposed forms at the boundary from 24 starts. r²SCAN relaxed 2 of those forms, mostly the likeliest to be lowest. The perfect crystal, in a cell of 96 sites, was searched likewise. Throughout, the perfect crystal included, the guest replaces one Ti atom. It may prefer another sort of site, which isn't compared here. A guest beside a vacancy wasn't tried, and a large one may lie lower there. Relaxations ran to 0.015 eV/Å, looser than the program's default, on 4 k-points with a Gaussian smearing of 0.25 eV. Each energy is a single point on 22 k-points, at a smearing of 0.15 eV, with a search for lower electronic states, extrapolated to no smearing. In those the program solves a few k-points and interpolates to the rest, which isn't its default, and the search's trials take a coarser mesh. The other cells' meshes are about as dense. The other methods are such single points on r²SCAN's lowest structures, scaled to their own volume of TiSi2: PBEsol (330 eV, lengths × 0.996) and RPBE (330 eV, lengths × 1.0114). Neighbours are an element's atoms up to 1.25 times as far as its nearest. A segregation energy is a form's energy less that of the guest's lowest form in the perfect crystal, so a negative one means that the boundary binds it. Whether the guest would dissolve or precipitate isn't tested.", "known_errors": "In our tests on 6 cases in conducting compounds, twice the area moved the lowest segregation energy by 0.03 eV on average (3% of the mean size, and at most 0.05 eV), and the change in the work of separation by 0.02 eV on average (2% of the mean size, and at most 0.03 eV). Harder searches on other potentials found a form over 0.05 eV lower, in the bulk or at the boundary, in 1 of 20 random cases, and on the faces in 1 of 20. The wider cells were of NiAl, RuAl and TiN, the searches were in those, ZrN and TaN, and neither had a silicide or an antisite.", "lab_check": "Too few measurements could be compared to pass or fail our segregation energies in conducting compounds. Against the only one, a loosely measured free energy in NiAl, r²SCAN bound the guest too strongly, by 438% of the measured size.", "clean_boundary": {"method": "r²SCAN", "crystal": "C54", "disorientation_deg": 88.03, "energy_J_m2": 0.273, "excess_volume_A": 0.12, "work_of_separation_J_m2": 3.71, "roomiest_hole_radius_A": 2.19, "roomiest_hole_radius_in_the_bulk_A": 1.74, "repeat_in_coincidence_cells": 1, "found_by": "A search of 1,394 trials on interatomic potentials, ranked by the learned PET-MAD, varied the grains' slide, the boundary's number of atoms and its repeat, at the crystal's composition. r²SCAN relaxed the lowest candidates, and this is the lowest of those that ended soundly, or the simplest that ties with it."}, "in_the_perfect_crystal": [{"form": "in place of Ti", "r²SCAN": {"site_without_the_guest": {"neighbours": "10 Si at a mean 2.67 Å and 4 Ti at a mean 3.19 Å", "Voronoi_volume_A3": 14.0}, "guest_to_neighbours_A": {"Si": [2.63, 2.63, 2.63, 2.63, 2.84, 2.84, 2.84, 2.84, 2.89, 2.89], "Ti": [3.2, 3.2, 3.2, 3.2]}, "guest_Voronoi_volume_A3": 15.4, "largest_move_of_the_host_A": 0.11, "guest_Bader_charge_e": 1.62}}], "at_the_boundary": [{"form": "in place of Ti, on the plane (the roomiest site)", "such_places_per_nm2": 7.07, "r²SCAN": {"site_without_the_guest": {"neighbours": "10 Si at a mean 2.71 Å and 4 Ti at a mean 3.23 Å", "Voronoi_volume_A3": 15.1}, "guest_to_neighbours_A": {"Si": [2.74, 2.74, 2.76, 2.76, 2.77, 2.77, 2.81, 2.81, 2.89, 2.89], "Ti": [3.09, 3.24, 3.24, 3.44]}, "guest_Voronoi_volume_A3": 16.5, "largest_move_of_the_host_A": 0.15, "guest_Bader_charge_e": 1.62, "segregation_energy_eV": -0.7}}, {"form": "in place of Ti, 3.0 Å from the plane (the tightest site)", "such_places_per_nm2": 14.13, "r²SCAN": {"site_without_the_guest": {"neighbours": "10 Si at a mean 2.66 Å and 4 Ti at a mean 3.21 Å", "Voronoi_volume_A3": 13.9}, "guest_to_neighbours_A": {"Si": [2.57, 2.61, 2.61, 2.65, 2.77, 2.78, 2.83, 2.85, 2.86, 2.89], "Ti": [3.11, 3.2, 3.25, 3.3]}, "guest_Voronoi_volume_A3": 15.0, "largest_move_of_the_host_A": 0.13, "guest_Bader_charge_e": 1.63, "segregation_energy_eV": 0.11}}], "lowest_form": {"segregation_energy_eV": {"r²SCAN": -0.7, "PBEsol": -0.68, "RPBE": -0.64}, "agreement": "The methods agree on the sign. In r²SCAN, PBEsol and RPBE the boundary binds the guest. They span 0.06 eV, or 9% of the largest."}, "cohesion": {"method": "The cell is parted at the weakest cut that was found for the clean boundary (others may be as weak) by 13 Å of vacuum, with a dipole correction, and relaxed. The change in the work of separation is the guest's energy on the faces less that in its lowest form at the boundary (Rice and Wang's measure), so a positive one strengthens it and a negative one embrittles it. This is ideal brittle parting, with no plasticity, and it matters only as far as the guest gathers there. r²SCAN relaxed 2 of the potential's forms on the faces.", "lab_check": "Too few measurements could be compared to pass or fail our changes to cohesion in conducting compounds. r²SCAN had the right sign for 0 of 2 guests that mechanical tests find to strengthen NiAl's boundaries, or for 2 of 2 with the guest left where the cut finds it. No other compound was checked.", "doubts": ["Some of these results are doubtful; see the notes after them."], "with_the_guest_in_its_lowest_form_on_or_just_under_either_face": {"form": "in place of Ti, 1.0 Å beneath the outermost plane of a face, though open to the vacuum", "r²SCAN": {"site_without_the_guest": {"neighbours": "6 Si at a mean 2.64 Å and 3 Ti at a mean 3.21 Å"}, "guest_off_that_site_A": 0.41, "guest_to_neighbours_A": {"Si": [2.71, 2.84, 2.85, 2.86, 2.87, 2.89], "Ti": [3.09, 3.45, 3.55]}, "largest_move_of_the_host_A": 0.21, "guest_Bader_charge_e": 1.51, "change_in_work_function_eV": 0.02, "segregation_energy_eV": -2.64}, "change_in_work_of_separation_eV_per_guest": {"r²SCAN": -1.94, "PBEsol": -2.01, "RPBE": -1.81}, "at_this_coverage": {"r²SCAN": {"J_m2": -0.27, "percent_of_the_clean_work": -7.4}}, "agreement": "The methods agree on the sign. In r²SCAN, PBEsol and RPBE it lowers the work of separation of the boundary. They span 0.20 eV, or 10% of the largest."}, "with_the_guest_left_where_that_cut_finds_it": "the same form", "notes_on_the_results": {"doubts": ["Relaxed again without the guest, the host of the lowest form on the faces ends in another form, 0.18 eV below the clean parted cell in r²SCAN. The guest's energies there count from that host. If it takes that form only once the guest has gone, they're too high by as much."]}}, "structure": {"about": "The lowest form at the boundary, relaxed in r²SCAN, in Å, from the guest outwards. The boundary is normal to z.", "cell": [[9.558, 5.923, 0.0], [-9.558, 5.923, 0.0], [0.0, 0.0, 23.911]], "atoms": "Mg 0.00 0.00 0.00; Si 1.28 1.27 2.06; Si 1.28 1.27 -2.06; Si 0.08 -1.79 2.10; Si 0.08 -1.79 -2.10; Si -1.05 2.29 -1.16; Si -1.05 2.29 1.16; Si -2.43 -0.74 1.19; Si -2.44 -0.74 -1.19; Si 2.52 -0.80 1.16; Si 2.52 -0.80 -1.17; Ti 1.32 -2.80 0.00; Ti -1.11 0.33 3.03; Ti -1.11 0.33 -3.03; Ti 1.29 3.19 0.00; Si -1.12 -3.70 1.15; Si -1.12 -3.70 -1.15; Si 1.28 -0.58 -3.97; Si 1.28 -0.58 3.97; Si -3.51 1.29 -2.00; Si -3.51 1.29 2.00; Ti -3.46 -2.77 0.00; Si 3.66 2.23 -1.15; Si 3.66 2.23 1.15; Si 0.08 2.38 3.98; Si 0.08 2.38 -3.98; Ti -2.32 -2.63 -3.04; Ti -2.33 -2.63 3.04; Ti -3.46 3.14 0.00; Si 0.08 4.25 2.02; Si 0.09 4.25 -2.02; Ti 2.46 -2.63 3.05; Ti 2.46 -2.64 -3.05; Ti -4.73 0.22 0.00; Ti 3.67 0.35 3.02; Ti 3.67 0.34 -3.02; Ti 4.82 0.20 0.00; Ti -2.32 3.31 -3.03; Ti -2.32 3.31 3.03; Ti 2.45 3.31 3.04; Ti 2.46 3.31 -3.04; Si 1.28 -4.67 -2.00; Si 1.28 -4.67 2.00; Si -3.51 -0.59 -3.98; Si -3.51 -0.59 3.98; Si 0.09 -3.56 4.00; Si 0.09 -3.56 -4.00; Si -1.11 -1.61 5.03; Si -1.11 -1.61 -5.03; Si -4.72 -1.70 2.00; Si -4.72 -1.70 -2.00; Si 4.86 -1.70 2.00; Si 4.86 -1.71 -2.00; Si -2.31 1.36 5.02; Si -2.31 1.36 -5.03; Ti 0.05 -5.72 0.00; Si 2.46 1.36 5.03; Si 2.47 1.36 -5.03; Ti 0.08 0.44 -5.97; Ti 0.08 0.44 5.97; Si -5.89 2.23 1.15; Si -5.89 2.23 -1.15; Si 3.67 -1.61 5.04; Si 3.67 -1.61 -5.04; Si 6.06 1.25 2.00; Si 6.06 1.25 -2.00; Si -4.70 2.37 3.99; Si -4.70 2.37 -3.99; Ti 1.27 -2.52 5.99; Ti 1.27 -2.53 -5.99; Ti -5.89 0.34 3.03; Ti -5.89 0.34 -3.04; Si 4.86 2.38 3.98; Si 4.86 2.38 -3.98; Si -1.12 4.32 5.03; Si -1.11 4.32 -5.04; Ti 1.27 3.41 5.99; Ti 1.27 3.40 -5.99; Si -7.10 -0.74 -1.16; Si -7.10 -0.74 1.16; Si 6.04 -0.59 3.98; Si 6.04 -0.59 -3.98; Si -2.31 -0.48 6.94; Si -2.31 -0.48 -6.94; Si 2.46 -0.48 6.93; Ti -3.51 -2.52 5.98; Si 7.25 -0.74 1.15; Si 2.46 -0.48 -6.93; Si 7.25 -0.74 -1.15; Ti -3.51 -2.52 -5.98; Si -1.11 2.48 6.93; Si -1.11 2.48 -6.93; Ti -4.70 0.44 5.98; Ti -4.70 0.44 -5.98; Ti 4.85 0.44 -5.98; Ti -3.50 3.40 5.98; Ti 4.85 0.44 5.98; Ti -3.50 3.40 -5.98; Si -1.11 -3.45 6.94; Si -1.11 -3.45 -6.94; Si -5.89 -1.60 5.04; Si -5.89 -1.60 -5.04; Si 0.09 -1.49 7.98; Si 0.09 -1.49 -7.98; Ti 0.08 -5.48 -5.99; Ti 0.08 -5.49 5.99; Si 1.26 1.47 7.98; Si 1.26 1.47 -7.98; Si 3.67 2.48 6.94; Si 3.67 2.48 -6.94; Si 3.67 -3.44 6.94; Si 3.67 -3.44 -6.94; Si -7.09 1.36 5.03; Si -7.09 1.36 -5.04; Si -3.51 1.47 7.98; Si -3.51 1.47 -7.98; Si 7.24 1.36 5.03; Si 7.24 1.36 -5.04; Ti 8.45 0.34 3.04; Ti 8.45 0.34 -3.04; Ti -1.10 0.54 8.93; Ti -1.10 0.54 -8.93; Si 0.09 4.43 7.98; Si 0.09 4.43 -7.98; Si -8.29 -0.59 -4.00; Si -8.29 -0.59 4.00; Si 1.27 -4.46 7.98; Si 1.27 -4.46 -7.98; Si -4.69 -1.49 7.98; Si -4.69 -1.49 -7.98; Si 4.87 -1.49 7.98; Si 4.87 -1.50 -7.98; Ti -2.32 -2.43 -8.93; Ti -2.32 -2.43 8.93; Ti 2.46 -2.43 -8.93; Ti 2.46 -2.43 8.93; Ti 3.68 0.54 8.93; Ti 3.68 0.54 -8.93; Ti -2.32 3.50 -8.93; Ti -2.32 3.50 8.93; Ti 2.46 3.50 8.93; Ti 2.46 3.50 -8.93; Si -7.09 -0.48 6.94; Si -7.09 -0.48 -6.94; Si 7.24 -0.48 6.94; Si 7.24 -0.48 -6.94; Si 1.28 -0.39 9.96; Si 1.28 -0.39 -9.96; Si 6.04 1.47 7.98; Si 6.04 1.47 -7.98; Si 0.07 2.57 9.96; Si 0.07 2.57 -9.96; Si 0.07 -3.35 9.96; Si 0.07 -3.35 -9.96; Si -3.50 -0.39 9.96; Si -3.50 -0.39 -9.96; Ti -5.88 0.54 8.93; Ti -5.88 0.54 -8.93; Si -1.10 -1.35 10.80; Si -1.10 -1.35 -10.80; Si -2.32 1.61 10.80; Si -2.32 1.61 -10.80; Si 2.46 1.61 10.80; Si 2.46 1.61 -10.80; Si -4.71 2.57 9.96; Si -4.71 2.57 -9.96; Si 4.85 2.57 9.96; Si 4.85 2.57 -9.96; Si 3.68 -1.35 10.80; Si 3.68 -1.35 -10.80; Si 6.06 -0.39 9.96; Si 6.06 -0.39 -9.96; Si -1.10 4.57 10.80; Si -1.10 4.57 -10.80; Si -2.32 -4.31 10.80; Si -2.32 -4.31 -10.80; Si 2.46 -4.31 10.80; Si 2.46 -4.31 -10.80; Ti 0.04 0.67 11.95; Ti 1.31 -2.29 11.95; Ti 8.46 0.54 8.93; Ti 8.46 0.54 -8.93; Si -5.88 -1.35 10.80; Si -5.88 -1.35 -10.80; Ti 1.31 3.63 11.95; Ti -3.47 -2.29 11.95; Ti -4.74 0.67 11.95; Ti 4.82 0.67 11.95; Si -8.28 -0.39 9.96; Si -8.28 -0.39 -9.96; Ti -3.46 3.63 11.95; Ti 0.04 -5.25 11.95"}, "run_times": ["relaxations with the learned potential PET-MAD, which propose the guest's sites, 3 runs (96 to 192 atoms): 48 to 222 s each on 16 vCPUs (AMD EPYC).", "r²SCAN relaxation, 10 runs (96 to 192 atoms): 70 to 639 s each on 8 vCPUs (AMD EPYC).", "r²SCAN single point, with a search for lower electronic states, in the DFT code, 2 runs (96 atoms): 284 to 456 s each on 8 vCPUs (AMD EPYC).", "PBEsol stresses of the perfect crystal, for its lattice, in the DFT code (6 atoms): 76 s on 16 vCPUs (AMD EPYC).", "PBEsol single point, with a search for lower electronic states, in the DFT code, 2 runs (96 atoms): 204 to 220 s each on 8 vCPUs (AMD EPYC, Intel Xeon).", "RPBE stresses of the perfect crystal, for its lattice, in the DFT code (6 atoms): 59 s on 16 vCPUs (AMD EPYC).", "RPBE single point, with a search for lower electronic states, in the DFT code, 2 runs (96 atoms): 129 to 164 s each on 8 vCPUs (AMD EPYC, Intel Xeon).", "r²SCAN single point, with a search for lower electronic states, in the DFT code (192 atoms): 32 s on one H100.", "r²SCAN single point, with a search for lower electronic states, in the DFT code, 5 runs (192 atoms): 36 to 51 s each on one H200.", "PBEsol single point, with a search for lower electronic states, in the DFT code, 4 runs (192 atoms): 23 to 30 s each on one H200.", "PBEsol single point, with a search for lower electronic states, in the DFT code (192 atoms): 21 s on one H100.", "RPBE single point, with a search for lower electronic states, in the DFT code, 5 runs (192 atoms): 23 to 30 s each on one H200."]}